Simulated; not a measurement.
{"film": "hydrogenated amorphous carbon (a-C:H) with 36% H", "gas": "Kr", "method": "Plane-wave PAW DFT in VASP 6.6.1, at Γ, in fixed periodic cells with one neutral molecule or atom of the gas. The learned potential PET-MAD-S 1.6, with D3, proposed the sites and paths, and chose the optimiser's steps. Any structure here was then relaxed on r²SCAN+rVV10's own forces, with a cutoff of 400 eV and VASP's standard PAW datasets for most non-metals. Those settings also gave the vibrations, and leave multiple bonds such as N₂'s about 1% too long. Energies are single points at those structures, with more accurate datasets and a cutoff of 600 eV, in r²SCAN+rVV10, rev-vdW-DF2, PBE0-D3(BJ) and r²SCAN. The last lacks long-range dispersion, and any of them may prefer another site or path than the first's. Spin is assumed to be absent. Energies have no zero-point or thermal term, unless they say so.", "cells": "The film is modelled by 5 periodic cells, with no surface, which were chosen from 12 for a low energy and a wide gap. Each was built from chosen groups, with no dangling bond, by Wooten, Winer and Weaire's bond switching on our own rough springs, at a chosen 1.75 g/cm³, so its chemistry is assumed, and a deposited film has more defects. The learned potential PET-MAD-S 1.6 then relaxed each, with or without a brief anneal, and kept whichever of 20 or more local disturbances lowered it, and r²SCAN+rVV10 relaxed it to zero stress. This case tried 5 of them, with their atoms relaxed again in VASP.", "check_against_measurements": "This case has no verdict of its own. r²SCAN+rVV10's medians, with zero-point energy, were compared with measurements by marks that were set beforehand. Plain, melt-quenched amorphous SiO₂ passes, against silica glass. For He, Ne, H₂, O₂, Ar and N₂ the barriers to diffusion are off by 0.11 eV (14%) on average, and the permeabilities, at 200 to 1,000 °C, by a factor of 5. With Kr too, the permeabilities' activation energies are off by 0.16 eV (19%). Ar's barriers are too high, and O₂'s and N₂'s too low. SiO₂ of ordinary density that was built by bond switching is too open: its permeabilities are about 30 times too high, and their activation energies just miss their mark of 25%. A looser set of four barriers to diffusion, whose real films may differ from these cells, is off by 44%, and misses its mark of 35%. He's in amorphous ZrSiO₄ is within 1%, and water's is too low by under 10% in SiO₂ and by about a quarter in porous SiCOH, but H₂'s in hydrogenated carbon is six times too high. Against membranes that probably have pores or defects, with no mark, the activation energies of He and H₂ in SiC:H are six to eight times too high, and in the most methylated SiCOH, He's is about 20% too high and CO₂'s a third of the measured one. So a deposited film may pass a gas far more easily than these cells do.", "known_errors": "These are of the barrier to permeation in r²SCAN+rVV10, with percentages of the values' mean size. A case's cells scatter by 0.42 eV (37%) on average, as a standard deviation, so a median of five is itself rough. In cells of 22 films, nearly all of light elements, eight k-points or single points in a second code (our DFT code) each moved it by under 0.01 eV (under 1%) on average. Relaxing at the final settings moved it by 0.02 eV (1%), mostly through one cell that fell by a fifth. In the learned potential, eight copies of the cell with one molecule lowered it by 0.04 eV (3%) on average, and by up to 0.12 eV, in the 20 that converged. A harder search from another seed gave the same value, to 0.03 eV, in 24 of 28 cells, a lower one in two, a higher one in one, and no path in one. ", "film_alone": {"atoms_in_a_cell": {"C": 96, "H": 54}, "density_g_per_cm3": 1.79, "median_gap_at_Γ_eV": {"r²SCAN+rVV10": 2.04, "rev-vdW-DF2": 1.89, "PBE0-D3(BJ)": 3.52, "r²SCAN": 2.05}}, "definitions": "A cell's path is the lowest that was found on which the gas can go on without end, in any one direction, through the periodic film. A window is a narrow place between two voids, and a top is a maximum of the energy along a path. The barrier to permeation is the highest top's energy minus the free gas's, and is negative where the whole path lies below that. The barrier to diffusion is that top's energy minus the cell's lowest site's, for a gas that has come to equilibrium among the sites. The gas has to stay whole, with no new covalent bond, though it may bind to a metal's ion, and H₂O, NH₃, HF and H₂ to any cation. Nothing here includes pinholes, cracks, grain boundaries, pores wider than a cell or transport after a reaction, any of which can carry far more in a real film. The potential searched the windows, dropping any hop in which the gas reacts, and it alone shows that a path joins up. DFT converged those of its tops that could be the highest, and their rivals, and then relaxed to both sides of the highest. A ring is a loop of the film's bonds at that top. The gas is followed in straight lines from the top to the minima on both sides, and may cross the smallest ring well before or after the top, which counts only if that ring is still whole. A larger ring is also named if one was found around the gas at the top. A top's lowest vibration is taken for the one along the path, and is left out. The gas's vibrations are harmonic, with the film held. One whose force constant is negative or under 0.05 eV/Å² is listed as soft, and is raised to that wherever it's used. The film's strain energy is that of its atoms as they stand, with the gas taken away, minus the relaxed film's. Two of the film's atoms count as bonded up to 0.33 Å beyond their covalent radii's sum, but not a metal to a metal, Si or Ge, nor two cations that only share an edge. A bond is listed as broken or made only if their distance also changes by more than 0.5 Å.", "cells_with_a_value": 5, "median_barrier_to_permeation_eV": {"r²SCAN+rVV10": 2.85, "rev-vdW-DF2": 2.93, "PBE0-D3(BJ)": 2.69, "r²SCAN": 3.16}, "methods_with_dispersion_agree_on_that": {"on_the_sign": true, "spread_eV": 0.24, "as_a_percent_of_r²SCAN+rVV10's": 8}, "median_barrier_to_diffusion_eV": {"r²SCAN+rVV10": 2.77, "rev-vdW-DF2": 2.79, "PBE0-D3(BJ)": 2.69, "r²SCAN": 2.79}, "r²SCAN+rVV10's_medians_with_the_gas's_zero-point_energy_eV": {"permeation": 2.88, "diffusion": 2.78}, "rough_permeability": {"about": "By transition-state theory at each cell's highest top alone: (kT/h) × (q_top/q_gas) × exp(−E/kT) × L²/(3V) ÷ RT. E is the barrier to permeation with no zero-point energy, L the path's repeat and V the cell's volume. q_top is the partition function of the gas's vibrations there, less the lowest, and q_gas the free ideal gas's in a unit volume, both from the bottoms of their wells. Every method takes r²SCAN+rVV10's vibrations. For a dilute gas, the flux through a film is this times the difference in pressure, divided by the thickness. It leaves out other paths and tops, tunnelling, the film's own motion and any change in the film on heating. It's therefore uncertain by a power of ten at best, and by many where the barrier is high, the film is cold or the cells differ.", "median_log10_of_mol_per_m_s_Pa": {"25 °C": {"r²SCAN+rVV10": -62.8, "rev-vdW-DF2": -64.0, "PBE0-D3(BJ)": -60.0, "r²SCAN": -68.0}, "200 °C": {"r²SCAN+rVV10": -44.8, "rev-vdW-DF2": -45.6, "PBE0-D3(BJ)": -43.1, "r²SCAN": -48.1}, "400 °C": {"r²SCAN+rVV10": -35.7, "rev-vdW-DF2": -36.3, "PBE0-D3(BJ)": -34.5, "r²SCAN": -38.0}}, "r²SCAN+rVV10's_in_each_cell": {"25 °C": [-68.4, -52.2, -86.9, -62.8, -54.8], "200 °C": [-48.5, -38.2, -60.2, -44.8, -39.9], "400 °C": [-38.4, -31.1, -46.7, -35.7, -32.3]}}, "by_cell": {"cell 1": {"search": "The potential tried 72 windows and relaxed 16 hops among 11 sites, in 10,662 force calls. The path repeats after 10.3 Å. DFT was run at 1 of its 4 tops, and at 2 of rival paths.", "highest_top": {"energy_above_the_free_gas_eV": {"r²SCAN+rVV10": 3.17, "rev-vdW-DF2": 3.14, "PBE0-D3(BJ)": 3.15, "r²SCAN": 3.5}, "r²SCAN+rVV10": {"it_is": "a converged saddle", "zero-point_energy_above_the_free_gas's_eV": 0.02, "gas's_wavenumbers_per_cm": [170, 210], "nearest_contacts_Å": "Kr···H 2.21, Kr···H 2.28, Kr···H 2.33, Kr···H 2.50, Kr···C 2.59, Kr···H 2.62", "gas's_Bader_charge": 0.02, "from_its_centre_to_the_untouched_film's_nearest_atom_Å": 1.51, "film's_largest_move_Å": "H 0.83", "film's_strain_energy_eV": 1.46, "film's_bonds_changed": "none", "film's_atoms_within_4_Å_of_that_centre": "H -0.93 1.96 0.44; H 0.13 1.50 1.71; H 1.13 -1.75 1.06; H -1.90 -0.27 1.60; C 2.06 -1.23 0.97; H -2.21 -0.19 -1.39; C -1.68 0.51 -2.02; C -0.50 0.04 -2.76; H 0.70 2.77 -0.64; C 0.34 1.30 2.75; C 0.14 -1.16 -2.87; C 2.75 -1.43 -0.14; C -1.86 2.46 0.64; C 0.85 -2.79 -1.28; H -0.61 -1.88 2.52; C -0.11 -2.40 -2.14; C -2.12 0.46 2.38; C -1.91 1.84 -1.90; C 2.44 -0.49 2.21; C 1.80 0.82 2.87; C 2.29 -2.32 -1.30; C 0.29 1.04 -3.41; C -0.92 0.64 3.41; C -2.55 1.80 1.82; H -2.95 -2.06 -0.48; C -2.66 2.48 -0.71; H 0.67 -3.67 -0.67; H 0.90 -3.34 1.54; H 2.38 1.67 2.49; H 3.72 -0.95 -0.23; H 0.39 2.30 3.18; C 0.68 3.87 -0.68"}}, "barrier_to_diffusion_eV": {"r²SCAN+rVV10": 3.06, "rev-vdW-DF2": 2.94, "PBE0-D3(BJ)": 3.02, "r²SCAN": 3.07}, "the_step_across_that_top_in_r²SCAN+rVV10": {"gas's_move_Å": 5.1, "film's_largest_move_Å": 1.3, "smallest_ring_found_that_the_gas_passes_through": "C₁₇", "top_above_the_minima_on_its_two_sides,_at_the_relaxations'_settings_eV": [2.28, 1.55]}}, "cell 2": {"search": "The potential tried 74 windows and relaxed 20 hops among 12 sites, in 14,512 force calls. The path repeats after 10.4 Å. DFT was run at 1 of its 3 tops, and at 2 of rival paths.", "highest_top": {"energy_above_the_free_gas_eV": {"r²SCAN+rVV10": 2.22, "rev-vdW-DF2": 2.3, "PBE0-D3(BJ)": 2.11, "r²SCAN": 2.51}, "r²SCAN+rVV10": {"it_is": "a converged saddle", "zero-point_energy_above_the_free_gas's_eV": 0.02, "gas's_wavenumbers_per_cm": [80, 220], "nearest_contacts_Å": "Kr···H 2.17, Kr···H 2.54, Kr···H 2.58, Kr···H 2.59, Kr···H 2.66, Kr···C 2.68", "gas's_Bader_charge": 0.0, "from_its_centre_to_the_untouched_film's_nearest_atom_Å": 1.75, "film's_largest_move_Å": "H 0.79", "film's_strain_energy_eV": 0.89, "film's_bonds_changed": "none", "film's_atoms_within_4_Å_of_that_centre": "H 0.90 -1.85 -0.69; H 0.55 -1.04 -2.26; H -1.45 0.41 -2.09; H 2.39 -0.61 0.77; H 0.61 0.92 2.42; C -0.68 2.22 1.32; C 0.91 -1.95 -1.76; C -1.80 1.52 1.56; C 0.65 1.96 2.07; H 1.84 2.29 0.24; H -1.71 0.74 2.32; H -0.66 2.96 0.51; C 2.00 2.18 1.32; C -2.11 -1.68 -1.80; H -2.30 2.05 -1.02; H 2.64 1.30 1.45; C -2.32 -0.23 -2.32; H 2.49 -0.12 -2.42; C 3.02 -1.47 1.03; H 2.39 -2.15 1.60; C -3.18 1.54 0.90; C -3.23 1.60 -0.65; C -2.99 -1.95 -0.85; H 1.33 3.08 -1.63; C 0.09 -3.12 -2.16; C -3.53 0.31 -1.46; C 2.30 -2.25 -2.21"}}, "barrier_to_diffusion_eV": {"r²SCAN+rVV10": 2.52, "rev-vdW-DF2": 2.56, "PBE0-D3(BJ)": 2.36, "r²SCAN": 2.49}, "the_step_across_that_top_in_r²SCAN+rVV10": {"gas's_move_Å": 4.7, "film's_largest_move_Å": 0.5, "smallest_ring_found_that_the_gas_passes_through": "C₂₄", "top_above_the_minima_on_its_two_sides,_at_the_relaxations'_settings_eV": [1.55, 2.39]}}, "cell 3": {"search": "The potential tried 71 windows and relaxed 7 hops among 9 sites, in 7,421 force calls. The path repeats after 10.3 Å. DFT was run at 1 of its 2 tops, and at 0 of rival paths.", "highest_top": {"energy_above_the_free_gas_eV": {"r²SCAN+rVV10": 4.25, "rev-vdW-DF2": 4.26, "PBE0-D3(BJ)": 4.13, "r²SCAN": 4.57}, "r²SCAN+rVV10": {"it_is": "a converged saddle", "zero-point_energy_above_the_free_gas's_eV": 0.03, "gas's_wavenumbers_per_cm": [160, 290], "nearest_contacts_Å": "Kr···H 1.94, Kr···H 2.17, Kr···H 2.29, Kr···H 2.36, Kr···C 2.54, Kr···H 2.62", "gas's_Bader_charge": 0.02, "from_its_centre_to_the_untouched_film's_nearest_atom_Å": 1.49, "film's_largest_move_Å": "H 0.94", "film's_strain_energy_eV": 1.29, "film's_bonds_changed": "none", "film's_atoms_within_4_Å_of_that_centre": "H -0.37 -1.81 0.59; H -0.68 1.44 1.48; H 0.33 -0.69 2.16; H 1.92 -1.35 -0.25; C 0.20 2.05 -1.49; H -0.02 -1.78 -1.92; C -0.82 2.34 0.93; C -0.61 2.55 -0.39; H -1.82 0.56 -1.91; C 0.29 -2.63 0.60; C 1.45 -2.33 -0.39; C 0.09 1.22 -2.52; C -1.14 0.38 -2.73; H -0.95 -0.70 -2.76; C 0.72 -2.55 -1.71; C 0.90 -1.43 2.71; H -0.85 0.75 2.99; H -1.56 -2.19 2.04; C 0.50 -2.80 2.07; H 2.20 2.65 -1.07; H -1.63 -3.22 -0.22; C 1.32 3.02 -1.63; H 2.93 -1.22 1.92; H 2.10 0.83 -2.95; C -0.66 -3.68 -0.01; H 2.37 0.05 2.97; H 2.24 -3.05 -0.36; C 2.34 -1.02 2.82; C 1.31 1.44 -3.43; H 1.39 -2.66 -2.57"}}, "barrier_to_diffusion_eV": {"r²SCAN+rVV10": 4.59, "rev-vdW-DF2": 4.58, "PBE0-D3(BJ)": 4.44, "r²SCAN": 4.6}, "the_step_across_that_top_in_r²SCAN+rVV10": {"gas's_move_Å": 6.9, "film's_largest_move_Å": 0.4, "smallest_ring_found_that_the_gas_passes_through": "C₂₆", "top_above_the_minima_on_its_two_sides,_at_the_relaxations'_settings_eV": [4.63, 3.67]}}, "cell 4": {"search": "The potential tried 71 windows and relaxed 14 hops among 10 sites, in 10,770 force calls. The path repeats after 14.4 Å. DFT was run at 3 of its 4 tops, and at 1 of rival paths.", "highest_top": {"energy_above_the_free_gas_eV": {"r²SCAN+rVV10": 2.85, "rev-vdW-DF2": 2.93, "PBE0-D3(BJ)": 2.69, "r²SCAN": 3.16}, "r²SCAN+rVV10": {"it_is": "a converged saddle", "zero-point_energy_above_the_free_gas's_eV": 0.02, "gas's_wavenumbers_per_cm": [130, 240], "nearest_contacts_Å": "Kr···H 2.11, Kr···H 2.11, Kr···H 2.13, Kr···H 2.21, Kr···H 2.25, Kr···H 2.58", "gas's_Bader_charge": 0.02, "from_its_centre_to_the_untouched_film's_nearest_atom_Å": 1.72, "film's_largest_move_Å": "H 0.57", "film's_strain_energy_eV": 0.9, "film's_bonds_changed": "none", "film's_atoms_within_4_Å_of_that_centre": "H -0.23 0.17 2.09; H 1.76 0.12 -1.15; H 0.46 0.93 -1.86; H -2.04 -0.09 -0.83; H -1.33 -1.67 0.71; H 0.79 2.12 1.25; H 2.21 -1.42 -0.41; C -1.23 0.31 2.43; H -0.59 -1.01 -2.48; C 2.57 -0.56 -0.99; C 0.20 0.89 -2.89; C -2.28 -1.62 1.22; H 1.73 0.42 2.54; C -2.32 -0.38 2.05; C -2.88 -0.15 -1.50; C -0.89 -0.22 -3.17; H -0.69 -3.33 0.48; C 1.16 2.40 2.24; H 2.85 2.20 0.20; H -0.07 -2.58 -2.55; C 3.62 0.20 -0.28; H 0.30 2.32 2.90; C 2.21 1.39 2.74; H -2.18 -2.41 1.98; C -2.41 -0.08 -2.97; H 0.41 -0.26 3.80; C -2.64 2.37 -1.50; H 1.04 3.59 -1.07; H -2.06 3.10 1.11; H 2.04 -2.81 -1.81; C 2.95 -0.98 -2.42; C 3.62 1.49 0.52; C -3.33 -2.19 0.27"}}, "barrier_to_diffusion_eV": {"r²SCAN+rVV10": 2.31, "rev-vdW-DF2": 2.29, "PBE0-D3(BJ)": 2.14, "r²SCAN": 2.29}, "the_step_across_that_top_in_r²SCAN+rVV10": {"gas's_move_Å": 2.8, "film's_largest_move_Å": 1.3, "smallest_ring_found_that_the_gas_passes_through": "C₂₁", "top_above_the_minima_on_its_two_sides,_at_the_relaxations'_settings_eV": [0.98, 0.8]}}, "cell 5": {"search": "The potential tried 71 windows and relaxed 4 hops among 12 sites, in 6,849 force calls. The path repeats after 10.6 Å. DFT was run at 2 of its 2 tops, and at 0 of rival paths.", "highest_top": {"energy_above_the_free_gas_eV": {"r²SCAN+rVV10": 2.37, "rev-vdW-DF2": 2.4, "PBE0-D3(BJ)": 2.32, "r²SCAN": 2.7}, "r²SCAN+rVV10": {"it_is": "a converged saddle", "zero-point_energy_above_the_free_gas's_eV": 0.02, "gas's_wavenumbers_per_cm": [120, 230], "nearest_contacts_Å": "Kr···H 2.14, Kr···H 2.42, Kr···H 2.54, Kr···C 2.66, Kr···H 2.73, Kr···C 2.74", "gas's_Bader_charge": 0.0, "from_its_centre_to_the_untouched_film's_nearest_atom_Å": 1.64, "film's_largest_move_Å": "H 0.55", "film's_strain_energy_eV": 0.81, "film's_bonds_changed": "none", "film's_atoms_within_4_Å_of_that_centre": "H -1.00 0.39 -1.85; H 0.50 2.21 0.84; H 0.01 1.79 -1.80; C 0.62 -0.96 2.40; H 0.83 -1.65 -2.01; C -0.48 1.09 -2.46; C 1.00 -2.02 1.63; H -1.25 2.37 0.91; C -0.32 2.58 1.46; H -0.31 -2.85 -0.90; C -0.77 -0.79 2.83; C 0.23 -1.21 -2.79; C 1.57 0.10 2.68; C -0.12 -2.88 1.24; C -0.69 -3.16 0.06; H 3.22 -0.54 0.08; C 0.62 0.19 -3.21; C -0.29 1.93 2.89; C -1.16 0.62 3.31; C 2.21 0.70 -2.82; C 1.15 1.47 3.20; C 3.39 -1.46 -0.48; C -0.88 -1.89 -3.16; H -2.19 0.80 3.03; C 2.40 -2.50 1.65; H 1.36 -3.57 -0.51; C -1.51 -1.93 3.02; C 2.89 -0.23 2.70; C -1.67 1.73 -3.15"}}, "barrier_to_diffusion_eV": {"r²SCAN+rVV10": 2.77, "rev-vdW-DF2": 2.79, "PBE0-D3(BJ)": 2.69, "r²SCAN": 2.79}, "the_step_across_that_top_in_r²SCAN+rVV10": {"gas's_move_Å": 5.6, "film's_largest_move_Å": 0.6, "smallest_ring_found_that_the_gas_passes_through": "C₂₅", "top_above_the_minima_on_its_two_sides,_at_the_relaxations'_settings_eV": [1.77, 2.79]}}}, "run_times": ["r²SCAN+rVV10 relaxation and vibrations of the free gas, in VASP (1 atoms): 47 s on 16 vCPUs (AMD EPYC).", "single points in r²SCAN+rVV10, then rev-vdW-DF2, then r²SCAN, then PBE0-D3(BJ), in VASP, 16 runs (1 to 151 atoms): 177 to 1,408 s each on 16 vCPUs (AMD EPYC, Intel Xeon).", "r²SCAN+rVV10 relaxation of the film alone, in VASP, 8 runs (150 atoms): 154 to 352 s each on 16 vCPUs (AMD EPYC, Intel Xeon).", "the search for sites and paths with the learned potential PET-MAD-S 1.6, 5 runs (151 atoms): 1,106 to 5,766 s each on 16 vCPUs (AMD EPYC, Intel Xeon).", "r²SCAN+rVV10 relaxation of the gas at a site, in VASP, 11 runs (151 atoms): 124 to 564 s each on 16 vCPUs (AMD EPYC, Intel Xeon).", "r²SCAN+rVV10 search for the saddle at a top, in VASP, 13 runs (151 atoms): 281 to 463 s each on 16 vCPUs (AMD EPYC, Intel Xeon).", "r²SCAN+rVV10 relaxations from both sides of the highest top, in VASP, 5 runs (151 atoms): 951 to 1,909 s each on 16 vCPUs (AMD EPYC).", "single points in r²SCAN+rVV10, in VASP, 10 runs (150 atoms): 169 to 292 s each on 16 vCPUs (AMD EPYC, Intel Xeon).", "r²SCAN+rVV10 vibrations of the gas in the held film, in VASP, 10 runs (151 atoms): 300 to 454 s each on 16 vCPUs (AMD EPYC, Intel Xeon)."]}